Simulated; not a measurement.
{"series": "The Al vacancy on Mo3Al (A15)", "what_changes": "the face", "about": "These values are gathered from the members' own records, and the series may have further members that aren't given here. A pair of members is compared in the methods that have both. The methods disagree on it if two put it in opposite orders, each by more than any stated margin, and it's otherwise too close to tell if one is within that margin. Signs are counted likewise. A percentage is null where the mean size is within the margin. Agreement between methods doesn't show that they're right.", "quantities": [{"quantity": "its migration barrier in the easiest direction, in eV", "methods_and_checks": ["Plane-wave DFT, on the structures of each member's meta-GGA, which began from a learned potential's search. PBEsol and RPBE are single points. A migration barrier is the highest saddle of the lowest route found on which the defect advances without end, over the lowest form that has the same atoms, which needn't lie on that route. The faces are bare and relaxed, and are ideal cuts unless a note says otherwise. A plane's energy here is the mean of an ideal cut's two sides, so a single face of another plane can be lower. This method missed its lab check. The main method differed from 11 measured barriers of a metal's own adatom, on faces of Al, Cu, Ir, Rh and W, by 22% on average (9 too high), and gave no value for 1 more. Our limit for passing is 20%. Vacancies, formation energies and compounds' faces are unchecked."], "members": [{"member": "(100)", "note": "Its cell has 64 sites. Some of its structures, but not all, have moments on the slab's held underside, and their magnetism lowers them by up to 0.05 eV in r²SCAN. So that much of its energies' differences may not be the defect's own. In r²SCAN the Al adatom on (100) forms for under 0.15 eV, so in equilibrium this face wouldn't stay as it was cut.", "r²SCAN": 2.23, "PBEsol": 2.17, "RPBE": 2.08}, {"member": "(110)"}, {"member": "(111)"}, {"member": "(210)"}, {"member": "(211)"}]}, {"quantity": "its activation energy in the easiest direction, with its effective formation from the bulk at the exact composition, in eV", "methods_and_checks": ["Plane-wave DFT, on the structures of each member's meta-GGA, which began from a learned potential's search. PBEsol and RPBE are single points. A migration barrier is the highest saddle of the lowest route found on which the defect advances without end, over the lowest form that has the same atoms, which needn't lie on that route. The faces are bare and relaxed, and are ideal cuts unless a note says otherwise. A plane's energy here is the mean of an ideal cut's two sides, so a single face of another plane can be lower. This method missed its lab check. The main method differed from 11 measured barriers of a metal's own adatom, on faces of Al, Cu, Ir, Rh and W, by 22% on average (9 too high), and gave no value for 1 more. Our limit for passing is 20%. Vacancies, formation energies and compounds' faces are unchecked."], "members": [{"member": "(100)", "note": "Its cell has 64 sites. Some of its structures, but not all, have moments on the slab's held underside, and their magnetism lowers them by up to 0.05 eV in r²SCAN. So that much of its energies' differences may not be the defect's own. In r²SCAN the Al adatom on (100) forms for under 0.15 eV, so in equilibrium this face wouldn't stay as it was cut.", "r²SCAN": 4.55, "PBEsol": 4.59, "RPBE": 4.25}, {"member": "(110)"}, {"member": "(111)"}, {"member": "(210)"}, {"member": "(211)"}]}]}